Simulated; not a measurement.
{"formula": "CoSbS", "space_group": "Pmn2_1", "property": "Seebeck coefficient against doping and temperature", "of": {"carriers": "electrons"}, "method": {"name": "Boltzmann equation at a constant relaxation time, on r²SCAN's bands with spin–orbit coupling", "program": "The DFT code and BoltzTraP2 26.3.1", "known_error": "In our tests on six undoped semimetals at 300 K, it had the wrong sign in four, and missed the measured coefficients by 9 to 177 μV/K. In later tests with the DFT code on ScAs and WSi₂, whose bands overlap by over 1 eV, it had the right signs, and missed their small coefficients by up to 7 μV/K. In our tests on 18 doped crystals with gaps under 1 eV in r²SCAN, it missed 76 measured coefficients by 24 μV/K in the median, and nine in ten by under 100."}, "notes": ["BoltzTraP2 interpolated the bands from 412 k-points that symmetry leaves distinct, and misses further points near the edges by about 1 meV.", "Each mass is that of one parabolic band with as many electrons and the same conductivity or Seebeck coefficient. Those are of the electrons alone, and count the undoped crystal's own among them.", "The values without an axis are for grains of all orientations side by side.", "While one sign of carrier conducts, the coefficient depends on how the relaxation time changes with energy, and not on its length. The second set of values has scattering in proportion to the density of states, which in doped crystals missed measurements by more, nearly always falling short, and sometimes had the wrong sign. Among undoped semimetals it had the measured sign in CoSi, NbP, NbAs, TaAs and ScAs, but on r²SCAN's bands not in Fe₂VAl.", "Doping only moves the Fermi level in the static crystal's bands, which is crude at 10²¹ per cm³. Phonon drag and polarons are left out, and whether the crystal can be so doped or so heated isn't calculated.", "The remaining notes are on the crystal's structure and ground state.", "A real form can lie above another if it is made at high pressure or temperature. DFT can also misrank two forms, as r²SCAN puts rutile above anatase, and hcp Co above bcc."], "caution": "Some of these results are doubtful; see the notes after them.", "values": {"net_doping_per_cm3": [1e+18, 1e+19, 1e+20, 1e+21], "seebeck_coefficient_microvolt_per_K": {"300 K": [20, 7, -86, -55], "600 K": [8, 2, -57, -112], "900 K": [-8, -12, -46, -146]}, "seebeck_coefficient_with_scattering_by_density_of_states_microvolt_per_K": {"300 K": [53, 48, -17, -14], "600 K": [51, 49, 25, -28], "900 K": [47, 46, 38, -25]}, "seebeck_coefficient_by_axis_microvolt_per_K": {"a": {"300 K": [65, 55, -53, -54], "600 K": [63, 58, 2, -110], "900 K": [50, 47, 17, -137]}, "b": {"300 K": [-39, -50, -112, -58], "600 K": [-85, -90, -128, -117], "900 K": [-124, -127, -148, -160]}, "c": {"300 K": [-6, -20, -101, -53], "600 K": [-12, -19, -76, -109], "900 K": [-19, -23, -57, -143]}}, "conductivity_over_relaxation_time_1e18_per_ohm_m_s": {"300 K": [3.3, 3.2, 4.0, 27], "600 K": [6.9, 6.9, 7.2, 26], "900 K": [12, 12, 12, 26]}, "conductivity_over_relaxation_time_by_axis_1e18_per_ohm_m_s": {"a": {"300 K": [4.6, 4.4, 4.5, 27], "600 K": [9.9, 9.7, 9.1, 26], "900 K": [17, 16, 16, 27]}, "b": {"300 K": [2.3, 2.4, 3.5, 26], "600 K": [4.5, 4.6, 5.6, 25], "900 K": [7.3, 7.4, 8.3, 24]}, "c": {"300 K": [2.9, 2.9, 4.1, 28], "600 K": [6.4, 6.4, 7.0, 27], "900 K": [11, 11, 11, 26]}}, "undoped_seebeck_coefficient_microvolt_per_K": {"300 K": 21, "600 K": 8, "900 K": -8}, "undoped_seebeck_coefficient_with_scattering_by_density_of_states_microvolt_per_K": {"300 K": 54, "600 K": 51, "900 K": 47}, "undoped_seebeck_coefficient_by_axis_microvolt_per_K": {"a": {"300 K": 66, "600 K": 64, "900 K": 50}, "b": {"300 K": -38, "600 K": -85, "900 K": -124}, "c": {"300 K": -5, "600 K": -11, "900 K": -19}}, "undoped_conductivity_over_relaxation_time_1e18_per_ohm_m_s": {"300 K": 3.3, "600 K": 6.9, "900 K": 12}, "undoped_conductivity_over_relaxation_time_by_axis_1e18_per_ohm_m_s": {"a": {"300 K": 4.6, "600 K": 9.9, "900 K": 17}, "b": {"300 K": 2.3, "600 K": 4.5, "900 K": 7.3}, "c": {"300 K": 2.9, "600 K": 6.4, "900 K": 11}}, "undoped_carriers_of_each_sign_per_cm3": {"300 K": 4.2e+19, "600 K": 9.9e+19, "900 K": 1.9e+20}, "fermi_level_above_the_conduction_band_bottom_eV": {"300 K": [0.02, 0.02, 0.06, 0.23], "600 K": [0.01, 0.01, 0.04, 0.21], "900 K": [0.0, 0.0, 0.02, 0.18]}, "conductivity_mass_in_electron_masses": {"300 K": [0.94, 0.94, 0.94, 1.1], "600 K": [0.99, 0.99, 1.0, 1.1], "900 K": [1.1, 1.1, 1.1, 1.2]}, "seebeck_mass_in_electron_masses": {"300 K": [1.4, 1.4, 1.5, 1.9], "600 K": [1.6, 1.6, 1.7, 2.1], "900 K": [2.0, 2.0, 2.0, 2.4]}, "highest_power_factor_over_relaxation_time_1e10_W_per_m_K2_s": {"300 K": 8.1, "600 K": 32, "900 K": 55}, "doping_at_that_power_factor_per_cm3": {"300 K": 1e+21, "600 K": 1e+21, "900 K": 1e+21}, "seebeck_coefficient_at_that_power_factor_microvolt_per_K": {"300 K": -55, "600 K": -112, "900 K": -146}, "with_a_coefficient_of_at_least_100_microvolt_per_K": {"highest_power_factor_over_relaxation_time_1e10_W_per_m_K2_s": {"300 K": 6.5}, "doping_at_that_power_factor_per_cm3": {"300 K": 2e+20}, "seebeck_coefficient_at_that_power_factor_microvolt_per_K": {"300 K": -100}}, "overlap_of_these_bands_eV": 0.05}, "structure": {"cell": {"a": 3.624, "b": 4.844, "c": 5.817}, "sites": [["Co", "2a", 0, 0.2199, 0], ["Sb", "2a", 0, 0.4638, 0.3736], ["S", "2a", 0, 0.0433, 0.6351]], "relaxed_in": "r²SCAN", "starting_structure": "a measured one from the Crystallography Open Database"}, "ground_state": {"method": "r²SCAN", "program": "dft", "energy_above_hull_meV_per_atom": 10, "magnetic_order": "none"}, "notes_on_the_results": {"notes": ["The undoped crystal's own electrons and holes change the coefficient by 10 μV/K or more up to 10²⁰ per cm³ at 300 K, up to 10²⁰ at 600 K and up to 10²¹ at 900 K, and the second set's often at heavier doping and lower temperature too. Those values, of which some even have their sign reversed, hang on the overlap, and on giving electrons and holes the same relaxation time. r²SCAN can close a real gap. HSE06 gives these bands a gap of 0.58 eV.", "The bands have an overlap of 0.05 eV, against a gap or overlap of under 0.05 eV without spin–orbit coupling. A narrow gap or an overlap can change much with the method, and these results with it.", "Within 0.3 eV of their bottom, the conduction bands have minima at the zone-boundary point k = (0.5, 0, 0.5) (one valley), at the zone-boundary point k = (0.5, 0, 0.5) (one valley, 0.03 eV higher) and at a point near k = (0.23, 0.5, 0) (2 valleys, 0.27 eV higher). Here k is in the reciprocal axes of the conventional cell. Valleys with a barrier of under 15 meV between them count as one.", "If the real crystal has a gap, even HSE06 may leave it too narrow or closed, since the structure was relaxed without one, which can move the bonds that set it.", "The undoped values hang on the overlap, and the coefficient above all on the assumption that electrons and holes have the same relaxation time. At 900 K the two sets disagree even in its sign, so the bands alone don't settle it.", "The highest power factor is sought among the dopings of 10¹⁷ to 10²¹ per cm³ that give the coefficient the carriers' own sign, and leave the Fermi level within 0.5 eV of the overlap. At 300, 600 and 900 K it is still rising at one of those limits. At 300 K its coefficient is under 100 μV/K in size, so the carriers' own conduction of heat would leave a poor thermoelectric.", "The remaining notes are on the crystal's structure and ground state.", "The crystal lies 10 meV per atom above another structure of this formula, a measured one (COD 9004094) in space group Pbca.", "The ground state's bands, in r²SCAN, touch or overlap only slightly, and that functional can close a real gap."]}, "run_times": {"this_property": ["r²SCAN+SOC single point with band energies, 3 runs (6 atoms, 480 k-points): from 22 s (bands at 75 k-points) to 33 s (bands at 214 k-points) on 16 vCPUs (AMD EPYC), summing to 79 s.", "BoltzTraP2, band interpolation and Boltzmann transport (6 atoms, 16 bands, 412 irreducible k-points): 10 s on 4 vCPUs (AMD EPYC).", "BoltzTraP2, band interpolation and search for valleys (6 atoms, 16 bands, 412 irreducible k-points): 6 s on 4 vCPUs (AMD EPYC).", "Together these used 22 vCPU-minutes."]}}